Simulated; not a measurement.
{"series": "Ions by the loss of Cl from ZrCl3X, in the gas", "what_changes": "the ligand X", "about": "These values are gathered from the members' own records, and the series may have further members that aren't given here. A pair of members is compared in the methods that have both. The methods disagree on it if two put it in opposite orders, each by more than any stated margin, and it's otherwise too close to tell if one is within that margin. Signs are counted likewise. A percentage is null where the mean size is within the margin. Agreement between methods doesn't show that they're right.", "quantities": [{"quantity": "the threshold at 0 K of dissociative attachment, with the electron on what is lost, in eV", "methods_and_checks": ["A threshold is the least energy that an electron has to bring for the parts at rest, with no barrier or resonance calculated, and a negative one means that the step gives out energy. Single points in PySCF, in a triple-zeta basis with diffuse functions (quadruple zeta for CCSD(T)), on ωB97X-D3(BJ) structures, with a shared spin–orbit shift and, unless the value is vertical, zero-point energy. A member may never have been made. Each ion has the lowest form that any start reached. Other isomers weren't searched for, and may lie lower. Thresholds of attachment aren't checked against measurements."], "members": [{"member": "e⁻ + ZrCpCl3 → ZrCpCl2 + Cl⁻ (X = Cp)", "ωB97M-V": 1.11, "PBE0-D3(BJ)": 1.16, "r²SCAN-D4": 1.18, "B2GP-PLYP-D3(BJ)": 1.28}, {"member": "e⁻ + Zr(allyl)Cl3 → Zr(allyl)Cl2 + Cl⁻ (X = allyl, allyl)", "ωB97M-V": 0.84, "PBE0-D3(BJ)": 0.84, "r²SCAN-D4": 0.85, "B2GP-PLYP-D3(BJ)": 0.97, "CCSD(T)": 0.89}, {"member": "e⁻ + ZrHCl3 → ZrHCl2 + Cl⁻ (X = H)", "ωB97M-V": 1.48, "PBE0-D3(BJ)": 1.54, "r²SCAN-D4": 1.57, "B2GP-PLYP-D3(BJ)": 1.62, "CCSD(T)": 1.57}, {"member": "e⁻ + ZrMeCl3 → ZrMeCl2 + Cl⁻ (X = Me)", "ωB97M-V": 1.51, "PBE0-D3(BJ)": 1.56, "r²SCAN-D4": 1.58, "B2GP-PLYP-D3(BJ)": 1.66, "CCSD(T)": 1.6}, {"member": "e⁻ + ZrEtCl3 → ZrEtCl2 + Cl⁻ (X = Et)", "note": "ZrEtCl2 has 1 further Zr–C contact at a bonding distance (2.58 Å) and 1 further Zr–H contact at a bonding distance (2.15 Å).", "ωB97M-V": 1.48, "PBE0-D3(BJ)": 1.5, "r²SCAN-D4": 1.51, "B2GP-PLYP-D3(BJ)": 1.64, "CCSD(T)": 1.57}, {"member": "e⁻ + Zr(iPr)Cl3 → Zr(iPr)Cl2 + Cl⁻ (X = iPr, isopropyl)", "note": "Zr(iPr)Cl2 has 2 further Zr–H contacts at a bonding distance (2.34, 2.35 Å).", "ωB97M-V": 1.45, "PBE0-D3(BJ)": 1.5, "r²SCAN-D4": 1.49, "B2GP-PLYP-D3(BJ)": 1.62, "CCSD(T)": 1.54}, {"member": "e⁻ + Zr(tBu)Cl3 → Zr(tBu)Cl2 + Cl⁻ (X = tBu, tert-butyl)", "note": "Zr(tBu)Cl2 has 2 further Zr–H contacts at a bonding distance (2.34, 2.35 Å).", "ωB97M-V": 1.46, "PBE0-D3(BJ)": 1.49, "r²SCAN-D4": 1.49, "B2GP-PLYP-D3(BJ)": 1.63}, {"member": "e⁻ + Zr(CH2tBu)Cl3 → Zr(CH2tBu)Cl2 + Cl⁻ (X = CH2tBu, neopentyl)", "ωB97M-V": 1.52, "PBE0-D3(BJ)": 1.56, "r²SCAN-D4": 1.56, "B2GP-PLYP-D3(BJ)": 1.67}, {"member": "e⁻ + Zr(CH2SiMe3)Cl3 → Zr(CH2SiMe3)Cl2 + Cl⁻ (X = CH2SiMe3, trimethylsilylmethyl)", "ωB97M-V": 1.53, "PBE0-D3(BJ)": 1.56, "r²SCAN-D4": 1.58, "B2GP-PLYP-D3(BJ)": 1.67}, {"member": "e⁻ + Zr(CH2Ph)Cl3 → Zr(CH2Ph)Cl2 + Cl⁻ (X = CH2Ph, benzyl)", "note": "Zr(CH2Ph)Cl3 has 1 further Zr–C contact at a bonding distance (2.49 Å). Zr(CH2Ph)Cl2 has 2 further Zr–C contacts at a bonding distance (2.38, 2.47 Å).", "ωB97M-V": 1.18, "PBE0-D3(BJ)": 1.17, "r²SCAN-D4": 1.18, "B2GP-PLYP-D3(BJ)": 1.33}, {"member": "e⁻ + Zr(vinyl)Cl3 → Zr(vinyl)Cl2 + Cl⁻ (X = vinyl, vinyl)", "note": "Zr(vinyl)Cl3 has 1 further Zr–C contact at a bonding distance (2.60 Å). Zr(vinyl)Cl2 has 1 further Zr–C contact at a bonding distance (2.49 Å) and 1 further Zr–H contact at a bonding distance (2.22 Å).", "ωB97M-V": 1.3, "PBE0-D3(BJ)": 1.34, "r²SCAN-D4": 1.36, "B2GP-PLYP-D3(BJ)": 1.46, "CCSD(T)": 1.38}, {"member": "e⁻ + ZrPhCl3 → ZrPhCl2 + Cl⁻ (X = Ph)", "ωB97M-V": 1.48, "PBE0-D3(BJ)": 1.53, "r²SCAN-D4": 1.55, "B2GP-PLYP-D3(BJ)": 1.64}, {"member": "e⁻ + Zr(SiH3)Cl3 → Zr(SiH3)Cl2 + Cl⁻ (X = SiH3, silyl)", "ωB97M-V": 1.52, "PBE0-D3(BJ)": 1.58, "r²SCAN-D4": 1.61, "B2GP-PLYP-D3(BJ)": 1.68, "CCSD(T)": 1.61}, {"member": "e⁻ + Zr(SiMe3)Cl3 → Zr(SiMe3)Cl2 + Cl⁻ (X = SiMe3, trimethylsilyl)", "ωB97M-V": 1.66, "PBE0-D3(BJ)": 1.72, "r²SCAN-D4": 1.73, "B2GP-PLYP-D3(BJ)": 1.83}, {"member": "e⁻ + Zr(SiCl3)Cl3 → Zr(SiCl3)Cl2 + Cl⁻ (X = SiCl3, trichlorosilyl)", "note": "Zr(SiCl3)Cl2 has 1 further Zr–Cl contact at a bonding distance (2.57 Å).", "ωB97M-V": 0.89, "PBE0-D3(BJ)": 1.02, "r²SCAN-D4": 1.05, "B2GP-PLYP-D3(BJ)": 1.1}, {"member": "e⁻ + Zr(GeH3)Cl3 → Zr(GeH3)Cl2 + Cl⁻ (X = GeH3, germyl)", "ωB97M-V": 1.48, "PBE0-D3(BJ)": 1.55, "r²SCAN-D4": 1.58, "B2GP-PLYP-D3(BJ)": 1.66, "CCSD(T)": 1.58}, {"member": "e⁻ + ZrFCl3 → ZrFCl2 + Cl⁻ (X = F)", "ωB97M-V": 1.33, "PBE0-D3(BJ)": 1.39, "r²SCAN-D4": 1.42, "B2GP-PLYP-D3(BJ)": 1.46, "CCSD(T)": 1.41}, {"member": "e⁻ + ZrCl4 → ZrCl3 + Cl⁻ (X = Cl)", "ωB97M-V": 1.27, "PBE0-D3(BJ)": 1.34, "r²SCAN-D4": 1.37, "B2GP-PLYP-D3(BJ)": 1.43, "CCSD(T)": 1.36}, {"member": "e⁻ + ZrCl3Br → ZrCl2Br + Cl⁻ (X = Br)", "ωB97M-V": 1.26, "PBE0-D3(BJ)": 1.34, "r²SCAN-D4": 1.37, "B2GP-PLYP-D3(BJ)": 1.43, "CCSD(T)": 1.36}, {"member": "e⁻ + ZrCl3I → ZrCl2I + Cl⁻ (X = I)", "ωB97M-V": 1.25, "PBE0-D3(BJ)": 1.33, "r²SCAN-D4": 1.36, "B2GP-PLYP-D3(BJ)": 1.43, "CCSD(T)": 1.36}, {"member": "e⁻ + ZrCl3(NCO) → ZrCl2(NCO) + Cl⁻ (X = NCO, isocyanato)", "ωB97M-V": 1.33, "PBE0-D3(BJ)": 1.4, "r²SCAN-D4": 1.42, "B2GP-PLYP-D3(BJ)": 1.48, "CCSD(T)": 1.42}, {"member": "e⁻ + ZrCl3(NH2) → ZrCl2(NH2) + Cl⁻ (X = NH2, amido)", "ωB97M-V": 1.36, "PBE0-D3(BJ)": 1.4, "r²SCAN-D4": 1.41, "B2GP-PLYP-D3(BJ)": 1.49, "CCSD(T)": 1.43}, {"member": "e⁻ + ZrCl3(NHMe) → ZrCl2(NHMe) + Cl⁻ (X = NHMe, methylamido)", "ωB97M-V": 1.4, "PBE0-D3(BJ)": 1.43, "r²SCAN-D4": 1.44, "B2GP-PLYP-D3(BJ)": 1.54, "CCSD(T)": 1.47}, {"member": "e⁻ + ZrCl3(NHtBu) → ZrCl2(NHtBu) + Cl⁻ (X = NHtBu, tert-butylamido)", "ωB97M-V": 1.43, "PBE0-D3(BJ)": 1.46, "r²SCAN-D4": 1.45, "B2GP-PLYP-D3(BJ)": 1.57}, {"member": "e⁻ + ZrCl3(NMe2) → ZrCl2(NMe2) + Cl⁻ (X = NMe2, dimethylamido)", "ωB97M-V": 1.41, "PBE0-D3(BJ)": 1.44, "r²SCAN-D4": 1.45, "B2GP-PLYP-D3(BJ)": 1.55, "CCSD(T)": 1.48}, {"member": "e⁻ + ZrCl3(NEtMe) → ZrCl2(NEtMe) + Cl⁻ (X = NEtMe, ethylmethylamido)", "ωB97M-V": 1.44, "PBE0-D3(BJ)": 1.47, "r²SCAN-D4": 1.47, "B2GP-PLYP-D3(BJ)": 1.59}, {"member": "e⁻ + ZrCl3(NEt2) → ZrCl2(NEt2) + Cl⁻ (X = NEt2, diethylamido)", "ωB97M-V": 1.44, "PBE0-D3(BJ)": 1.47, "r²SCAN-D4": 1.47, "B2GP-PLYP-D3(BJ)": 1.59}, {"member": "e⁻ + ZrCl3(NiPr2) → ZrCl2(NiPr2) + Cl⁻ (X = NiPr2, diisopropylamido)", "ωB97M-V": 1.52, "PBE0-D3(BJ)": 1.54, "r²SCAN-D4": 1.54, "B2GP-PLYP-D3(BJ)": 1.67}, {"member": "e⁻ + ZrCl3(NC4H8) → ZrCl2(NC4H8) + Cl⁻ (X = NC4H8, pyrrolidino)", "ωB97M-V": 1.43, "PBE0-D3(BJ)": 1.46, "r²SCAN-D4": 1.46, "B2GP-PLYP-D3(BJ)": 1.57}, {"member": "e⁻ + ZrCl3(NSi2H6) → ZrCl2(NSi2H6) + Cl⁻ (X = NSi2H6, disilylamido)", "note": "ZrCl3(NSi2H6) has 1 further Zr–Si contact at a bonding distance (2.94 Å). ZrCl2(NSi2H6) has 1 further Zr–Si contact at a bonding distance (2.87 Å) and 1 further Zr–H contact at a bonding distance (2.32 Å).", "ωB97M-V": 1.39, "PBE0-D3(BJ)": 1.43, "r²SCAN-D4": 1.45, "B2GP-PLYP-D3(BJ)": 1.55, "CCSD(T)": 1.48}, {"member": "e⁻ + ZrCl3(hmds) → ZrCl2(hmds) + Cl⁻ (X = hmds, bis(trimethylsilyl)amido)", "ωB97M-V": 1.38, "PBE0-D3(BJ)": 1.42, "r²SCAN-D4": 1.43, "B2GP-PLYP-D3(BJ)": 1.55}, {"member": "e⁻ + ZrCl3(OMe) → ZrCl2(OMe) + Cl⁻ (X = OMe, methoxo)", "ωB97M-V": 1.39, "PBE0-D3(BJ)": 1.44, "r²SCAN-D4": 1.45, "B2GP-PLYP-D3(BJ)": 1.53, "CCSD(T)": 1.47}, {"member": "e⁻ + ZrCl3(OEt) → ZrCl2(OEt) + Cl⁻ (X = OEt, ethoxo)", "ωB97M-V": 1.4, "PBE0-D3(BJ)": 1.44, "r²SCAN-D4": 1.46, "B2GP-PLYP-D3(BJ)": 1.54, "CCSD(T)": 1.47}, {"member": "e⁻ + ZrCl3(OiPr) → ZrCl2(OiPr) + Cl⁻ (X = OiPr, isopropoxo)", "ωB97M-V": 1.41, "PBE0-D3(BJ)": 1.46, "r²SCAN-D4": 1.47, "B2GP-PLYP-D3(BJ)": 1.55}, {"member": "e⁻ + ZrCl3(OtBu) → ZrCl2(OtBu) + Cl⁻ (X = OtBu, tert-butoxo)", "ωB97M-V": 1.42, "PBE0-D3(BJ)": 1.47, "r²SCAN-D4": 1.48, "B2GP-PLYP-D3(BJ)": 1.56}, {"member": "e⁻ + ZrCl3(OCH2CF3) → ZrCl2(OCH2CF3) + Cl⁻ (X = OCH2CF3, 2,2,2-trifluoroethoxo)", "ωB97M-V": 1.36, "PBE0-D3(BJ)": 1.41, "r²SCAN-D4": 1.43, "B2GP-PLYP-D3(BJ)": 1.5}, {"member": "e⁻ + ZrCl3(OPh) → ZrCl2(OPh) + Cl⁻ (X = OPh, phenoxo)", "ωB97M-V": 1.37, "PBE0-D3(BJ)": 1.42, "r²SCAN-D4": 1.44, "B2GP-PLYP-D3(BJ)": 1.52}, {"member": "e⁻ + ZrCl3(OSiH3) → ZrCl2(OSiH3) + Cl⁻ (X = OSiH3, siloxo)", "ωB97M-V": 1.38, "PBE0-D3(BJ)": 1.43, "r²SCAN-D4": 1.45, "B2GP-PLYP-D3(BJ)": 1.52, "CCSD(T)": 1.46}, {"member": "e⁻ + ZrCl3(OSiMe3) → ZrCl2(OSiMe3) + Cl⁻ (X = OSiMe3, trimethylsiloxo)", "ωB97M-V": 1.42, "PBE0-D3(BJ)": 1.48, "r²SCAN-D4": 1.49, "B2GP-PLYP-D3(BJ)": 1.57}, {"member": "e⁻ + ZrCl3(SMe) → ZrCl2(SMe) + Cl⁻ (X = SMe, methanethiolato)", "note": "ZrCl2(SMe) has 1 further Zr–H contact at a bonding distance (2.36 Å).", "ωB97M-V": 1.38, "PBE0-D3(BJ)": 1.44, "r²SCAN-D4": 1.47, "B2GP-PLYP-D3(BJ)": 1.56, "CCSD(T)": 1.47}, {"member": "e⁻ + ZrCl3(StBu) → ZrCl2(StBu) + Cl⁻ (X = StBu, tert-butanethiolato)", "note": "ZrCl2(StBu) has 1 further Zr–C contact at a bonding distance (2.64 Å) and 2 further Zr–H contacts at a bonding distance (2.36, 2.37 Å).", "ωB97M-V": 1.37, "PBE0-D3(BJ)": 1.45, "r²SCAN-D4": 1.51, "B2GP-PLYP-D3(BJ)": 1.59}, {"member": "e⁻ + ZrCl3(O2CH) → ZrCl2(O2CH) + Cl⁻ (X = O2CH, formato)", "ωB97M-V": 1.07, "PBE0-D3(BJ)": 1.13, "r²SCAN-D4": 1.2, "B2GP-PLYP-D3(BJ)": 1.24, "CCSD(T)": 1.2}, {"member": "e⁻ + ZrCl3(OAc) → ZrCl2(OAc) + Cl⁻ (X = OAc, acetato)", "ωB97M-V": 1.1, "PBE0-D3(BJ)": 1.15, "r²SCAN-D4": 1.22, "B2GP-PLYP-D3(BJ)": 1.27, "CCSD(T)": 1.22}, {"member": "e⁻ + ZrCl3(acac) → ZrCl2(acac) + Cl⁻ (X = acac, acetylacetonato)", "ωB97M-V": 0.73, "PBE0-D3(BJ)": 0.58, "r²SCAN-D4": 0.54, "B2GP-PLYP-D3(BJ)": 0.79}, {"member": "e⁻ + ZrCl3(hfac) → ZrCl2(hfac) + Cl⁻ (X = hfac, hexafluoroacetylacetonato)", "ωB97M-V": 0.12, "PBE0-D3(BJ)": 0.03, "r²SCAN-D4": 0.01, "B2GP-PLYP-D3(BJ)": 0.25}, {"member": "e⁻ + ZrCl3(Me-amd) → ZrCl2(Me-amd) + Cl⁻ (X = Me-amd, N,N'-dimethylacetamidinato)", "ωB97M-V": 1.15, "PBE0-D3(BJ)": 1.18, "r²SCAN-D4": 1.22, "B2GP-PLYP-D3(BJ)": 1.32}, {"member": "e⁻ + ZrCl3(dmae) → ZrCl2(dmae) + Cl⁻ (X = dmae, 2-dimethylaminoethoxo)", "ωB97M-V": 1.36, "PBE0-D3(BJ)": 1.37, "r²SCAN-D4": 1.4, "B2GP-PLYP-D3(BJ)": 1.51}, {"member": "e⁻ + ZrCl3(dmp) → ZrCl2(dmp) + Cl⁻ (X = dmp, 3-dimethylaminopropyl)", "ωB97M-V": 1.32, "PBE0-D3(BJ)": 1.32, "r²SCAN-D4": 1.37, "B2GP-PLYP-D3(BJ)": 1.48}], "agreement": {"margin": 0.05, "all methods": {"on_each_member's_sign": {"agree": 47, "disagree": 0, "too_close_to_tell": 1}, "on_each_pair's_order": {"agree": 748, "disagree": 1, "too_close_to_tell": 379}}, "PBE0-D3(BJ) against ωB97M-V": {"on_each_member's_sign": {"agree": 47, "disagree": 0, "too_close_to_tell": 1}, "on_each_pair's_order": {"agree": 799, "disagree": 0, "too_close_to_tell": 329}, "mean_difference": 0.0387, "mean_absolute_difference_as_percent_of_the_mean_size": 3.7, "mean_absolute_difference_in_changes_between_members_as_percent_of_their_mean_size": 16.3}, "r²SCAN-D4 against ωB97M-V": {"on_each_member's_sign": {"agree": 47, "disagree": 0, "too_close_to_tell": 1}, "on_each_pair's_order": {"agree": 763, "disagree": 1, "too_close_to_tell": 364}, "mean_difference": 0.0565, "mean_absolute_difference_as_percent_of_the_mean_size": 5.2, "mean_absolute_difference_in_changes_between_members_as_percent_of_their_mean_size": 23.2}, "B2GP-PLYP-D3(BJ) against ωB97M-V": {"on_each_member's_sign": {"agree": 48, "disagree": 0}, "on_each_pair's_order": {"agree": 809, "disagree": 0, "too_close_to_tell": 319}, "mean_difference": 0.154, "mean_absolute_difference_as_percent_of_the_mean_size": 11.7, "mean_absolute_difference_in_changes_between_members_as_percent_of_their_mean_size": 10.3}, "CCSD(T) against ωB97M-V": {"on_each_member's_sign": {"agree": 23, "disagree": 0}, "on_each_pair's_order": {"agree": 186, "disagree": 0, "too_close_to_tell": 67}, "mean_difference": 0.0878, "mean_absolute_difference_as_percent_of_the_mean_size": 6.6, "mean_absolute_difference_in_changes_between_members_as_percent_of_their_mean_size": 11.4}}}, {"quantity": "the threshold at 0 K of dissociative ionisation, in eV", "methods_and_checks": ["A threshold is the least energy that an electron has to bring for the parts at rest, with no barrier or resonance calculated, and a negative one means that the step gives out energy. Single points in PySCF, in a triple-zeta basis with diffuse functions (quadruple zeta for CCSD(T)), on ωB97X-D3(BJ) structures, with a shared spin–orbit shift and, unless the value is vertical, zero-point energy. A member may never have been made. Each ion has the lowest form that any start reached. Other isomers weren't searched for, and may lie lower. The check that follows covers only the members that are marked as within it. On 16 measured thresholds of dissociative ionisation (of halomethanes, three hydrides and three carbonyls), ωB97M-V is off by a mean of 0.25 eV (2.1%), which passes the limit of 3% that was set beforehand, as do its trends."], "members": [{"member": "e⁻ + ZrCpCl3 → ZrCpCl2⁺ + Cl + 2 e⁻ (X = Cp)", "ωB97M-V": 11.61, "PBE0-D3(BJ)": 11.55, "r²SCAN-D4": 11.64, "B2GP-PLYP-D3(BJ)": 11.65}, {"member": "e⁻ + Zr(allyl)Cl3 → Zr(allyl)Cl2⁺ + Cl + 2 e⁻ (X = allyl, allyl)", "ωB97M-V": 11.31, "PBE0-D3(BJ)": 11.27, "r²SCAN-D4": 11.35, "B2GP-PLYP-D3(BJ)": 11.35, "CCSD(T)": 11.36}, {"member": "e⁻ + ZrHCl3 → ZrHCl2⁺ + Cl + 2 e⁻ (X = H)", "ωB97M-V": 12.73, "PBE0-D3(BJ)": 12.66, "r²SCAN-D4": 12.72, "B2GP-PLYP-D3(BJ)": 12.75, "CCSD(T)": 12.75}, {"member": "e⁻ + ZrMeCl3 → ZrMeCl2⁺ + Cl + 2 e⁻ (X = Me)", "ωB97M-V": 12.41, "PBE0-D3(BJ)": 12.33, "r²SCAN-D4": 12.37, "B2GP-PLYP-D3(BJ)": 12.45, "CCSD(T)": 12.46}, {"member": "e⁻ + ZrEtCl3 → ZrEtCl2⁺ + Cl + 2 e⁻ (X = Et)", "ωB97M-V": 11.85, "PBE0-D3(BJ)": 11.78, "r²SCAN-D4": 11.84, "B2GP-PLYP-D3(BJ)": 11.88, "CCSD(T)": 11.89}, {"member": "e⁻ + Zr(iPr)Cl3 → Zr(iPr)Cl2⁺ + Cl + 2 e⁻ (X = iPr, isopropyl)", "ωB97M-V": 11.6, "PBE0-D3(BJ)": 11.52, "r²SCAN-D4": 11.6, "B2GP-PLYP-D3(BJ)": 11.64, "CCSD(T)": 11.66}, {"member": "e⁻ + Zr(tBu)Cl3 → Zr(tBu)Cl2⁺ + Cl + 2 e⁻ (X = tBu, tert-butyl)", "ωB97M-V": 11.61, "PBE0-D3(BJ)": 11.55, "r²SCAN-D4": 11.6, "B2GP-PLYP-D3(BJ)": 11.63}, {"member": "e⁻ + Zr(CH2tBu)Cl3 → Zr(CH2tBu)Cl2⁺ (rearranged) + Cl + 2 e⁻ (X = CH2tBu, neopentyl)", "note": "Zr(CH2tBu)Cl2⁺ has 2 new Zr–C contacts at a bonding distance (2.47, 2.48 Å). So this value isn't comparable with an intact ion's.", "ωB97M-V": 11.38, "PBE0-D3(BJ)": 11.29, "r²SCAN-D4": 11.35, "B2GP-PLYP-D3(BJ)": 11.34}, {"member": "e⁻ + Zr(CH2SiMe3)Cl3 → Zr(CH2SiMe3)Cl2⁺ (rearranged) + Cl + 2 e⁻ (X = CH2SiMe3, trimethylsilylmethyl)", "note": "Zr(CH2SiMe3)Cl2⁺ has 1 new Zr–Si contact at a bonding distance (2.83 Å), 1 new Zr–C contact at a bonding distance (2.31 Å) and 1 new Zr–H contact at a bonding distance (2.36 Å). So this value isn't comparable with an intact ion's.", "ωB97M-V": 11.06, "PBE0-D3(BJ)": 10.95, "r²SCAN-D4": 11.02, "B2GP-PLYP-D3(BJ)": 11.02}, {"member": "e⁻ + Zr(CH2Ph)Cl3 → Zr(CH2Ph)Cl2⁺ (rearranged) + Cl + 2 e⁻ (X = CH2Ph, benzyl)", "note": "Zr(CH2Ph)Cl3 has 1 further Zr–C contact at a bonding distance (2.49 Å). Zr(CH2Ph)Cl2⁺ has 4 new Zr–C contacts at a bonding distance (2.52, 2.55, 2.63 Å). So this value isn't comparable with an intact ion's.", "ωB97M-V": 10.63, "PBE0-D3(BJ)": 10.63, "r²SCAN-D4": 10.74, "B2GP-PLYP-D3(BJ)": 10.61}, {"member": "e⁻ + Zr(vinyl)Cl3 → Zr(vinyl)Cl2⁺ + Cl + 2 e⁻ (X = vinyl, vinyl)", "note": "Zr(vinyl)Cl3 has 1 further Zr–C contact at a bonding distance (2.60 Å).", "ωB97M-V": 11.93, "PBE0-D3(BJ)": 11.87, "r²SCAN-D4": 11.93, "B2GP-PLYP-D3(BJ)": 11.96, "CCSD(T)": 11.96}, {"member": "e⁻ + ZrPhCl3 → ZrPhCl2⁺ (rearranged) + Cl + 2 e⁻ (X = Ph)", "note": "ZrPhCl2⁺ has 1 new Zr–C contact at a bonding distance (2.45 Å) and 1 new Zr–H contact at a bonding distance (2.24 Å). So this value isn't comparable with an intact ion's.", "ωB97M-V": 11.77, "PBE0-D3(BJ)": 11.69, "r²SCAN-D4": 11.73, "B2GP-PLYP-D3(BJ)": 11.78}, {"member": "e⁻ + Zr(SiH3)Cl3 → Zr(SiH3)Cl2⁺ (rearranged) + Cl + 2 e⁻ (X = SiH3, silyl)", "note": "Zr(SiH3)Cl2⁺ has 1 new Zr–H contact at a bonding distance (2.05 Å). So this value isn't comparable with an intact ion's.", "ωB97M-V": 12.17, "PBE0-D3(BJ)": 12.13, "r²SCAN-D4": 12.2, "B2GP-PLYP-D3(BJ)": 12.19, "CCSD(T)": 12.2}, {"member": "e⁻ + Zr(SiMe3)Cl3 → Zr(SiMe3)Cl2⁺ (rearranged) + Cl + 2 e⁻ (X = SiMe3, trimethylsilyl)", "note": "Zr(SiMe3)Cl2⁺ has 1 new Zr–C contact at a bonding distance (2.30 Å). So this value isn't comparable with an intact ion's.", "ωB97M-V": 11.41, "PBE0-D3(BJ)": 11.36, "r²SCAN-D4": 11.4, "B2GP-PLYP-D3(BJ)": 11.43}, {"member": "e⁻ + Zr(SiCl3)Cl3 → Zr(SiCl3)Cl2⁺ (rearranged) + Cl + 2 e⁻ (X = SiCl3, trichlorosilyl)", "note": "Zr(SiCl3)Cl2⁺ has 1 stretched or broken Cl–Si bond (3.27 Å). So this value isn't comparable with an intact ion's.", "ωB97M-V": 11.43, "PBE0-D3(BJ)": 11.45, "r²SCAN-D4": 11.49, "B2GP-PLYP-D3(BJ)": 11.37}, {"member": "e⁻ + ZrFCl3 → ZrFCl2⁺ + Cl + 2 e⁻ (X = F)", "ωB97M-V": 12.83, "PBE0-D3(BJ)": 12.78, "r²SCAN-D4": 12.81, "B2GP-PLYP-D3(BJ)": 12.86, "CCSD(T)": 12.87}, {"member": "e⁻ + ZrCl4 → ZrCl3⁺ + Cl + 2 e⁻ (X = Cl)", "ωB97M-V": 12.74, "PBE0-D3(BJ)": 12.68, "r²SCAN-D4": 12.72, "B2GP-PLYP-D3(BJ)": 12.76, "CCSD(T)": 12.77}, {"member": "e⁻ + ZrCl3Br → ZrCl2Br⁺ + Cl + 2 e⁻ (X = Br)", "ωB97M-V": 12.68, "PBE0-D3(BJ)": 12.6, "r²SCAN-D4": 12.65, "B2GP-PLYP-D3(BJ)": 12.68, "CCSD(T)": 12.7}, {"member": "e⁻ + ZrCl3I → ZrCl2I⁺ + Cl + 2 e⁻ (X = I)", "ωB97M-V": 12.6, "PBE0-D3(BJ)": 12.5, "r²SCAN-D4": 12.54, "B2GP-PLYP-D3(BJ)": 12.56, "CCSD(T)": 12.58}, {"member": "e⁻ + ZrCl3(NCO) → ZrCl2(NCO)⁺ + Cl + 2 e⁻ (X = NCO, isocyanato)", "ωB97M-V": 12.56, "PBE0-D3(BJ)": 12.5, "r²SCAN-D4": 12.53, "B2GP-PLYP-D3(BJ)": 12.58, "CCSD(T)": 12.58}, {"member": "e⁻ + ZrCl3(NH2) → ZrCl2(NH2)⁺ + Cl + 2 e⁻ (X = NH2, amido)", "ωB97M-V": 12.09, "PBE0-D3(BJ)": 12.03, "r²SCAN-D4": 12.07, "B2GP-PLYP-D3(BJ)": 12.11, "CCSD(T)": 12.12}, {"member": "e⁻ + ZrCl3(NHMe) → ZrCl2(NHMe)⁺ + Cl + 2 e⁻ (X = NHMe, methylamido)", "ωB97M-V": 11.93, "PBE0-D3(BJ)": 11.86, "r²SCAN-D4": 11.9, "B2GP-PLYP-D3(BJ)": 11.93, "CCSD(T)": 11.94}, {"member": "e⁻ + ZrCl3(NHtBu) → ZrCl2(NHtBu)⁺ (rearranged) + Cl + 2 e⁻ (X = NHtBu, tert-butylamido)", "note": "ZrCl2(NHtBu)⁺ has 1 new Zr–C contact at a bonding distance (2.46 Å) and 1 new Zr–H contact at a bonding distance (2.36 Å). So this value isn't comparable with an intact ion's.", "ωB97M-V": 11.61, "PBE0-D3(BJ)": 11.52, "r²SCAN-D4": 11.58, "B2GP-PLYP-D3(BJ)": 11.6}, {"member": "e⁻ + ZrCl3(NMe2) → ZrCl2(NMe2)⁺ + Cl + 2 e⁻ (X = NMe2, dimethylamido)", "ωB97M-V": 11.82, "PBE0-D3(BJ)": 11.74, "r²SCAN-D4": 11.79, "B2GP-PLYP-D3(BJ)": 11.8, "CCSD(T)": 11.82}, {"member": "e⁻ + ZrCl3(NEtMe) → ZrCl2(NEtMe)⁺ (rearranged) + Cl + 2 e⁻ (X = NEtMe, ethylmethylamido)", "note": "ZrCl2(NEtMe)⁺ has 1 new Zr–C contact at a bonding distance (2.51 Å). So this value isn't comparable with an intact ion's.", "ωB97M-V": 11.62, "PBE0-D3(BJ)": 11.53, "r²SCAN-D4": 11.58, "B2GP-PLYP-D3(BJ)": 11.6}, {"member": "e⁻ + ZrCl3(NEt2) → ZrCl2(NEt2)⁺ (rearranged) + Cl + 2 e⁻ (X = NEt2, diethylamido)", "note": "ZrCl2(NEt2)⁺ has 1 new Zr–C contact at a bonding distance (2.48 Å). So this value isn't comparable with an intact ion's.", "ωB97M-V": 11.52, "PBE0-D3(BJ)": 11.43, "r²SCAN-D4": 11.49, "B2GP-PLYP-D3(BJ)": 11.51}, {"member": "e⁻ + ZrCl3(NiPr2) → ZrCl2(NiPr2)⁺ (rearranged) + Cl + 2 e⁻ (X = NiPr2, diisopropylamido)", "note": "ZrCl2(NiPr2)⁺ has 1 new Zr–C contact at a bonding distance (2.45 Å) and 1 new Zr–H contact at a bonding distance (2.36 Å). So this value isn't comparable with an intact ion's.", "ωB97M-V": 11.39, "PBE0-D3(BJ)": 11.28, "r²SCAN-D4": 11.35, "B2GP-PLYP-D3(BJ)": 11.38}, {"member": "e⁻ + ZrCl3(NC4H8) → ZrCl2(NC4H8)⁺ + Cl + 2 e⁻ (X = NC4H8, pyrrolidino)", "ωB97M-V": 11.71, "PBE0-D3(BJ)": 11.62, "r²SCAN-D4": 11.65, "B2GP-PLYP-D3(BJ)": 11.67}, {"member": "e⁻ + ZrCl3(NSi2H6) → ZrCl2(NSi2H6)⁺ (rearranged) + Cl + 2 e⁻ (X = NSi2H6, disilylamido)", "note": "ZrCl3(NSi2H6) has 1 further Zr–Si contact at a bonding distance (2.94 Å). ZrCl2(NSi2H6)⁺ has 1 new Zr–Si contact at a bonding distance (2.82 Å) and 1 new Zr–H contact at a bonding distance (2.09 Å). So this value isn't comparable with an intact ion's.", "ωB97M-V": 11.4, "PBE0-D3(BJ)": 11.34, "r²SCAN-D4": 11.43, "B2GP-PLYP-D3(BJ)": 11.39, "CCSD(T)": 11.42}, {"member": "e⁻ + ZrCl3(hmds) → ZrCl2(hmds)⁺ (rearranged) + Cl + 2 e⁻ (X = hmds, bis(trimethylsilyl)amido)", "note": "ZrCl2(hmds)⁺ has 1 new Zr–Si contact at a bonding distance (2.87 Å) and 2 new Zr–C contacts at a bonding distance (2.46 Å). So this value isn't comparable with an intact ion's.", "ωB97M-V": 10.6, "PBE0-D3(BJ)": 10.48, "r²SCAN-D4": 10.58, "B2GP-PLYP-D3(BJ)": 10.59}, {"member": "e⁻ + ZrCl3(OMe) → ZrCl2(OMe)⁺ + Cl + 2 e⁻ (X = OMe, methoxo)", "ωB97M-V": 12.14, "PBE0-D3(BJ)": 12.07, "r²SCAN-D4": 12.1, "B2GP-PLYP-D3(BJ)": 12.14, "CCSD(T)": 12.16}, {"member": "e⁻ + ZrCl3(OEt) → ZrCl2(OEt)⁺ + Cl + 2 e⁻ (X = OEt, ethoxo)", "ωB97M-V": 12.06, "PBE0-D3(BJ)": 11.99, "r²SCAN-D4": 12.02, "B2GP-PLYP-D3(BJ)": 12.06, "CCSD(T)": 12.08}, {"member": "e⁻ + ZrCl3(OiPr) → ZrCl2(OiPr)⁺ + Cl + 2 e⁻ (X = OiPr, isopropoxo)", "ωB97M-V": 12.0, "PBE0-D3(BJ)": 11.92, "r²SCAN-D4": 11.95, "B2GP-PLYP-D3(BJ)": 11.99}, {"member": "e⁻ + ZrCl3(OtBu) → ZrCl2(OtBu)⁺ + Cl + 2 e⁻ (X = OtBu, tert-butoxo)", "ωB97M-V": 11.96, "PBE0-D3(BJ)": 11.88, "r²SCAN-D4": 11.9, "B2GP-PLYP-D3(BJ)": 11.94}, {"member": "e⁻ + ZrCl3(OCH2CF3) → ZrCl2(OCH2CF3)⁺ (rearranged) + Cl + 2 e⁻ (X = OCH2CF3, 2,2,2-trifluoroethoxo)", "note": "ZrCl2(OCH2CF3)⁺ has 1 new Zr–F contact at a bonding distance (2.17 Å). So this value isn't comparable with an intact ion's.", "ωB97M-V": 11.79, "PBE0-D3(BJ)": 11.8, "r²SCAN-D4": 11.75, "B2GP-PLYP-D3(BJ)": 11.84}, {"member": "e⁻ + ZrCl3(OPh) → ZrCl2(OPh)⁺ + Cl + 2 e⁻ (X = OPh, phenoxo)", "ωB97M-V": 12.14, "PBE0-D3(BJ)": 12.03, "r²SCAN-D4": 12.05, "B2GP-PLYP-D3(BJ)": 12.11}, {"member": "e⁻ + ZrCl3(OSiH3) → ZrCl2(OSiH3)⁺ + Cl + 2 e⁻ (X = OSiH3, siloxo)", "ωB97M-V": 12.28, "PBE0-D3(BJ)": 12.21, "r²SCAN-D4": 12.26, "B2GP-PLYP-D3(BJ)": 12.28, "CCSD(T)": 12.3}, {"member": "e⁻ + ZrCl3(OSiMe3) → ZrCl2(OSiMe3)⁺ (rearranged) + Cl + 2 e⁻ (X = OSiMe3, trimethylsiloxo)", "note": "ZrCl2(OSiMe3)⁺ has 1 new Zr–Si contact at a bonding distance (2.76 Å) and 1 new Zr–C contact at a bonding distance (2.35 Å). So this value isn't comparable with an intact ion's.", "ωB97M-V": 11.69, "PBE0-D3(BJ)": 11.59, "r²SCAN-D4": 11.66, "B2GP-PLYP-D3(BJ)": 11.68}, {"member": "e⁻ + ZrCl3(SMe) → ZrCl2(SMe)⁺ + Cl + 2 e⁻ (X = SMe, methanethiolato)", "ωB97M-V": 12.22, "PBE0-D3(BJ)": 12.14, "r²SCAN-D4": 12.19, "B2GP-PLYP-D3(BJ)": 12.22, "CCSD(T)": 12.23}, {"member": "e⁻ + ZrCl3(StBu) → ZrCl2(StBu)⁺ + Cl + 2 e⁻ (X = StBu, tert-butanethiolato)", "ωB97M-V": 11.58, "PBE0-D3(BJ)": 11.49, "r²SCAN-D4": 11.56, "B2GP-PLYP-D3(BJ)": 11.56}, {"member": "e⁻ + ZrCl3(O2CH) → ZrCl2(O2CH)⁺ + Cl + 2 e⁻ (X = O2CH, formato)", "ωB97M-V": 11.73, "PBE0-D3(BJ)": 11.67, "r²SCAN-D4": 11.76, "B2GP-PLYP-D3(BJ)": 11.77, "CCSD(T)": 11.77}, {"member": "e⁻ + ZrCl3(OAc) → ZrCl2(OAc)⁺ + Cl + 2 e⁻ (X = OAc, acetato)", "ωB97M-V": 11.44, "PBE0-D3(BJ)": 11.36, "r²SCAN-D4": 11.44, "B2GP-PLYP-D3(BJ)": 11.47, "CCSD(T)": 11.49}, {"member": "e⁻ + ZrCl3(Me-amd) → ZrCl2(Me-amd)⁺ + Cl + 2 e⁻ (X = Me-amd, N,N'-dimethylacetamidinato)", "ωB97M-V": 10.62, "PBE0-D3(BJ)": 10.52, "r²SCAN-D4": 10.6, "B2GP-PLYP-D3(BJ)": 10.6}, {"member": "e⁻ + ZrCl3(dmae) → ZrCl2(dmae)⁺ + Cl + 2 e⁻ (X = dmae, 2-dimethylaminoethoxo)", "ωB97M-V": 10.65, "PBE0-D3(BJ)": 10.54, "r²SCAN-D4": 10.62, "B2GP-PLYP-D3(BJ)": 10.6}, {"member": "e⁻ + ZrCl3(dmp) → ZrCl2(dmp)⁺ + Cl + 2 e⁻ (X = dmp, 3-dimethylaminopropyl)", "ωB97M-V": 10.56, "PBE0-D3(BJ)": 10.43, "r²SCAN-D4": 10.5, "B2GP-PLYP-D3(BJ)": 10.51}], "agreement": {"margin": 0.05, "all methods": {"on_each_member's_sign": {"agree": 45, "disagree": 0}, "on_each_pair's_order": {"agree": 910, "disagree": 2, "too_close_to_tell": 78}}, "PBE0-D3(BJ) against ωB97M-V": {"on_each_member's_sign": {"agree": 45, "disagree": 0}, "on_each_pair's_order": {"agree": 923, "disagree": 0, "too_close_to_tell": 67}, "mean_difference": -0.0733, "mean_absolute_difference_as_percent_of_the_mean_size": 0.6, "mean_absolute_difference_in_changes_between_members_as_percent_of_their_mean_size": 4.9}, "r²SCAN-D4 against ωB97M-V": {"on_each_member's_sign": {"agree": 45, "disagree": 0}, "on_each_pair's_order": {"agree": 918, "disagree": 0, "too_close_to_tell": 72}, "mean_difference": -0.0189, "mean_absolute_difference_as_percent_of_the_mean_size": 0.3, "mean_absolute_difference_in_changes_between_members_as_percent_of_their_mean_size": 5.5}, "B2GP-PLYP-D3(BJ) against ωB97M-V": {"on_each_member's_sign": {"agree": 45, "disagree": 0}, "on_each_pair's_order": {"agree": 915, "disagree": 0, "too_close_to_tell": 75}, "mean_difference": -0.000444, "mean_absolute_difference_as_percent_of_the_mean_size": 0.2, "mean_absolute_difference_in_changes_between_members_as_percent_of_their_mean_size": 5.0}, "CCSD(T) against ωB97M-V": {"on_each_member's_sign": {"agree": 22, "disagree": 0}, "on_each_pair's_order": {"agree": 219, "disagree": 0, "too_close_to_tell": 12}, "mean_difference": 0.0268, "mean_absolute_difference_as_percent_of_the_mean_size": 0.2, "mean_absolute_difference_in_changes_between_members_as_percent_of_their_mean_size": 3.8}}}, {"quantity": "the threshold at 0 K of dissociative attachment, with the electron on what remains, in eV", "methods_and_checks": ["A threshold is the least energy that an electron has to bring for the parts at rest, with no barrier or resonance calculated, and a negative one means that the step gives out energy. Single points in PySCF, in a triple-zeta basis with diffuse functions (quadruple zeta for CCSD(T)), on ωB97X-D3(BJ) structures, with a shared spin–orbit shift and, unless the value is vertical, zero-point energy. A member may never have been made. Each ion has the lowest form that any start reached. Other isomers weren't searched for, and may lie lower. Thresholds of attachment aren't checked against measurements."], "members": [{"member": "e⁻ + ZrCpCl3 → ZrCpCl2⁻ + Cl (X = Cp)", "note": "The singlet of ZrCpCl2⁻ lies too close to its triplet to be sure of its spin.", "ωB97M-V": 3.78, "PBE0-D3(BJ)": 3.71, "r²SCAN-D4": 3.77, "B2GP-PLYP-D3(BJ)": 3.94}, {"member": "e⁻ + Zr(allyl)Cl3 → Zr(allyl)Cl2⁻ + Cl (X = allyl, allyl)", "ωB97M-V": 3.03, "PBE0-D3(BJ)": 3.07, "r²SCAN-D4": 3.23, "B2GP-PLYP-D3(BJ)": 3.1, "CCSD(T)": 2.96}, {"member": "e⁻ + ZrHCl3 → ZrHCl2⁻ + Cl (X = H)", "note": "The singlet of ZrHCl2⁻ lies too close to its triplet to be sure of its spin.", "ωB97M-V": 3.76, "PBE0-D3(BJ)": 3.73, "r²SCAN-D4": 3.8, "B2GP-PLYP-D3(BJ)": 3.9, "CCSD(T)": 3.82}, {"member": "e⁻ + ZrMeCl3 → ZrMeCl2⁻ + Cl (X = Me)", "note": "The triplet of ZrMeCl2⁻ lies too close to its singlet to be sure of its spin.", "ωB97M-V": 4.0, "PBE0-D3(BJ)": 4.09, "r²SCAN-D4": 4.14, "B2GP-PLYP-D3(BJ)": 4.1, "CCSD(T)": 3.93}, {"member": "e⁻ + ZrEtCl3 → ZrEtCl2⁻ (rearranged) + Cl (X = Et)", "note": "ZrEtCl2⁻ has 1 stretched or broken Zr–H bond (3.39 Å). So this value isn't comparable with an intact ion's. The triplet of ZrEtCl2⁻ lies too close to its singlet to be sure of its spin.", "ωB97M-V": 4.06, "PBE0-D3(BJ)": 4.14, "r²SCAN-D4": 4.19, "B2GP-PLYP-D3(BJ)": 4.16, "CCSD(T)": 3.99}, {"member": "e⁻ + Zr(iPr)Cl3 → Zr(iPr)Cl2⁻ (rearranged) + Cl (X = iPr, isopropyl)", "note": "Zr(iPr)Cl2⁻ has 2 stretched or broken Zr–H bonds (3.25, 3.30 Å). So this value isn't comparable with an intact ion's. The methods disagree on the spin of Zr(iPr)Cl2⁻: the triplet is lower in PBE0-D3(BJ), by up to 0.02 eV. The relaxed Zr(iPr)Cl2⁻ is taken as the singlet in every method. In ωB97M-V, Zr(iPr)Cl2⁻ is a mixture of spins (⟨S²⟩ is 0.24, against 0.00 for a pure singlet), and no energy is corrected for that.", "ωB97M-V": 4.13, "PBE0-D3(BJ)": 4.2, "r²SCAN-D4": 4.23, "B2GP-PLYP-D3(BJ)": 4.29, "CCSD(T)": 4.11}, {"member": "e⁻ + Zr(tBu)Cl3 → Zr(tBu)Cl2⁻ (rearranged) + Cl (X = tBu, tert-butyl)", "note": "Zr(tBu)Cl2⁻ has 2 stretched or broken Zr–H bonds (3.24, 3.28 Å). So this value isn't comparable with an intact ion's. The methods disagree on the spin of Zr(tBu)Cl2⁻: the triplet is lower in PBE0-D3(BJ) and r²SCAN-D4, by up to 0.05 eV. The relaxed Zr(tBu)Cl2⁻ is taken as the singlet in every method. In ωB97M-V, Zr(tBu)Cl2⁻ is a mixture of spins (⟨S²⟩ is 0.40, against 0.00 for a pure singlet), and no energy is corrected for that.", "ωB97M-V": 4.16, "PBE0-D3(BJ)": 4.22, "r²SCAN-D4": 4.23, "B2GP-PLYP-D3(BJ)": 4.32}, {"member": "e⁻ + Zr(CH2tBu)Cl3 → Zr(CH2tBu)Cl2⁻ + Cl (X = CH2tBu, neopentyl)", "note": "The methods disagree on the spin of Zr(CH2tBu)Cl2⁻: the triplet is lower in PBE0-D3(BJ), by up to 0.02 eV. The relaxed Zr(CH2tBu)Cl2⁻ is taken as the singlet in every method.", "ωB97M-V": 3.98, "PBE0-D3(BJ)": 4.07, "r²SCAN-D4": 4.1, "B2GP-PLYP-D3(BJ)": 4.1}, {"member": "e⁻ + Zr(CH2SiMe3)Cl3 → Zr(CH2SiMe3)Cl2⁻ + Cl (X = CH2SiMe3, trimethylsilylmethyl)", "note": "The triplet of Zr(CH2SiMe3)Cl2⁻ lies too close to its singlet to be sure of its spin.", "ωB97M-V": 3.91, "PBE0-D3(BJ)": 4.02, "r²SCAN-D4": 4.05, "B2GP-PLYP-D3(BJ)": 4.04}, {"member": "e⁻ + Zr(CH2Ph)Cl3 → Zr(CH2Ph)Cl2⁻ (rearranged) + Cl (X = CH2Ph, benzyl)", "note": "Zr(CH2Ph)Cl3 has 1 further Zr–C contact at a bonding distance (2.49 Å). Zr(CH2Ph)Cl2⁻ has 4 new Zr–C contacts at a bonding distance (2.30, 2.37, 2.47, 2.54 Å). So this value isn't comparable with an intact ion's.", "ωB97M-V": 2.95, "PBE0-D3(BJ)": 2.94, "r²SCAN-D4": 3.05, "B2GP-PLYP-D3(BJ)": 2.88}, {"member": "e⁻ + Zr(vinyl)Cl3 → Zr(vinyl)Cl2⁻ (rearranged) + Cl (X = vinyl, vinyl)", "note": "Zr(vinyl)Cl3 has 1 further Zr–C contact at a bonding distance (2.60 Å). Zr(vinyl)Cl2⁻ has 1 stretched or broken C–H bond (2.83 Å). So this value isn't comparable with an intact ion's.", "ωB97M-V": 2.58, "PBE0-D3(BJ)": 2.7, "r²SCAN-D4": 2.77, "B2GP-PLYP-D3(BJ)": 2.68, "CCSD(T)": 2.55}, {"member": "e⁻ + ZrPhCl3 → ZrPhCl2⁻ + Cl (X = Ph)", "note": "The singlet of ZrPhCl2⁻ lies too close to its triplet to be sure of its spin.", "ωB97M-V": 3.79, "PBE0-D3(BJ)": 3.71, "r²SCAN-D4": 3.74, "B2GP-PLYP-D3(BJ)": 3.97}, {"member": "e⁻ + Zr(SiH3)Cl3 → Zr(SiH3)Cl2⁻ + Cl (X = SiH3, silyl)", "ωB97M-V": 3.3, "PBE0-D3(BJ)": 3.29, "r²SCAN-D4": 3.36, "B2GP-PLYP-D3(BJ)": 3.5, "CCSD(T)": 3.37}, {"member": "e⁻ + Zr(SiMe3)Cl3 → Zr(SiMe3)Cl2⁻ + Cl (X = SiMe3, trimethylsilyl)", "ωB97M-V": 3.65, "PBE0-D3(BJ)": 3.66, "r²SCAN-D4": 3.71, "B2GP-PLYP-D3(BJ)": 3.84}, {"member": "e⁻ + Zr(SiCl3)Cl3 → Zr(SiCl3)Cl2⁻ (rearranged) + Cl (X = SiCl3, trichlorosilyl)", "note": "Zr(SiCl3)Cl2⁻ has 1 stretched or broken Cl–Si bond (4.48 Å) and 2 new Zr–Cl contacts at a bonding distance (2.64, 2.65 Å). So this value isn't comparable with an intact ion's.", "ωB97M-V": 0.84, "PBE0-D3(BJ)": 0.98, "r²SCAN-D4": 1.04, "B2GP-PLYP-D3(BJ)": 0.78}, {"member": "e⁻ + ZrFCl3 → ZrFCl2⁻ + Cl (X = F)", "note": "The methods disagree on the spin of ZrFCl2⁻: the triplet is lower in r²SCAN-D4, by up to 0.02 eV. The relaxed ZrFCl2⁻ is taken as the singlet in every method.", "ωB97M-V": 3.61, "PBE0-D3(BJ)": 3.78, "r²SCAN-D4": 3.94, "B2GP-PLYP-D3(BJ)": 3.72, "CCSD(T)": 3.57}, {"member": "e⁻ + ZrCl4 → ZrCl3⁻ + Cl (X = Cl)", "note": "The methods disagree on the spin of ZrCl3⁻: the triplet is lower in PBE0-D3(BJ), by up to 0.02 eV. The relaxed ZrCl3⁻ is taken as the singlet in every method. In the reference determinant of B2GP-PLYP-D3(BJ), ZrCl3⁻ is a mixture of spins (⟨S²⟩ is 0.62, against 0.00 for a pure singlet), which makes B2GP-PLYP-D3(BJ) less sure.", "ωB97M-V": 3.44, "PBE0-D3(BJ)": 3.57, "r²SCAN-D4": 3.66, "B2GP-PLYP-D3(BJ)": 3.63, "CCSD(T)": 3.43}, {"member": "e⁻ + ZrCl3Br → ZrCl2Br⁻ + Cl (X = Br)", "note": "The methods disagree on the spin of ZrCl2Br⁻: the triplet is lower in PBE0-D3(BJ) and r²SCAN-D4, by up to 0.07 eV. The relaxed ZrCl2Br⁻ is taken as the singlet in every method. In ωB97M-V, ZrCl2Br⁻ is a mixture of spins (⟨S²⟩ is 0.33, against 0.00 for a pure singlet), and no energy is corrected for that.", "ωB97M-V": 3.39, "PBE0-D3(BJ)": 3.52, "r²SCAN-D4": 3.6, "B2GP-PLYP-D3(BJ)": 3.61, "CCSD(T)": 3.44}, {"member": "e⁻ + ZrCl3I → ZrCl2I⁻ + Cl (X = I)", "note": "The singlet of ZrCl2I⁻ lies too close to its triplet to be sure of its spin.", "ωB97M-V": 3.23, "PBE0-D3(BJ)": 3.28, "r²SCAN-D4": 3.39, "B2GP-PLYP-D3(BJ)": 3.48, "CCSD(T)": 3.36}, {"member": "e⁻ + ZrCl3(NCO) → ZrCl2(NCO)⁻ + Cl (X = NCO, isocyanato)", "note": "The methods disagree on the spin of ZrCl2(NCO)⁻: the triplet is lower in PBE0-D3(BJ), by up to 0.04 eV. The relaxed ZrCl2(NCO)⁻ is taken as the singlet in every method. In ωB97M-V, ZrCl2(NCO)⁻ is a mixture of spins (⟨S²⟩ is 0.27, against 0.00 for a pure singlet), and no energy is corrected for that.", "ωB97M-V": 3.46, "PBE0-D3(BJ)": 3.58, "r²SCAN-D4": 3.65, "B2GP-PLYP-D3(BJ)": 3.64, "CCSD(T)": 3.48}, {"member": "e⁻ + ZrCl3(NH2) → ZrCl2(NH2)⁻ + Cl (X = NH2, amido)", "ωB97M-V": 4.02, "PBE0-D3(BJ)": 4.18, "r²SCAN-D4": 4.19, "B2GP-PLYP-D3(BJ)": 4.1, "CCSD(T)": 3.93}, {"member": "e⁻ + ZrCl3(NHMe) → ZrCl2(NHMe)⁻ + Cl (X = NHMe, methylamido)", "ωB97M-V": 4.11, "PBE0-D3(BJ)": 4.24, "r²SCAN-D4": 4.35, "B2GP-PLYP-D3(BJ)": 4.19, "CCSD(T)": 4.01}, {"member": "e⁻ + ZrCl3(NHtBu) → ZrCl2(NHtBu)⁻ + Cl (X = NHtBu, tert-butylamido)", "ωB97M-V": 4.16, "PBE0-D3(BJ)": 4.29, "r²SCAN-D4": 4.38, "B2GP-PLYP-D3(BJ)": 4.26}, {"member": "e⁻ + ZrCl3(NMe2) → ZrCl2(NMe2)⁻ + Cl (X = NMe2, dimethylamido)", "ωB97M-V": 4.17, "PBE0-D3(BJ)": 4.29, "r²SCAN-D4": 4.4, "B2GP-PLYP-D3(BJ)": 4.26, "CCSD(T)": 4.09}, {"member": "e⁻ + ZrCl3(NEtMe) → ZrCl2(NEtMe)⁻ + Cl (X = NEtMe, ethylmethylamido)", "ωB97M-V": 4.2, "PBE0-D3(BJ)": 4.32, "r²SCAN-D4": 4.42, "B2GP-PLYP-D3(BJ)": 4.31}, {"member": "e⁻ + ZrCl3(NEt2) → ZrCl2(NEt2)⁻ + Cl (X = NEt2, diethylamido)", "ωB97M-V": 4.2, "PBE0-D3(BJ)": 4.34, "r²SCAN-D4": 4.43, "B2GP-PLYP-D3(BJ)": 4.32}, {"member": "e⁻ + ZrCl3(NiPr2) → ZrCl2(NiPr2)⁻ + Cl (X = NiPr2, diisopropylamido)", "ωB97M-V": 4.28, "PBE0-D3(BJ)": 4.42, "r²SCAN-D4": 4.51, "B2GP-PLYP-D3(BJ)": 4.42}, {"member": "e⁻ + ZrCl3(NC4H8) → ZrCl2(NC4H8)⁻ + Cl (X = NC4H8, pyrrolidino)", "ωB97M-V": 4.19, "PBE0-D3(BJ)": 4.32, "r²SCAN-D4": 4.41, "B2GP-PLYP-D3(BJ)": 4.29}, {"member": "e⁻ + ZrCl3(NSi2H6) → ZrCl2(NSi2H6)⁻ (rearranged) + Cl (X = NSi2H6, disilylamido)", "note": "ZrCl3(NSi2H6) has 1 further Zr–Si contact at a bonding distance (2.94 Å). ZrCl2(NSi2H6)⁻ has 1 stretched or broken Zr–H bond (3.67 Å). So this value isn't comparable with an intact ion's.", "ωB97M-V": 3.62, "PBE0-D3(BJ)": 3.72, "r²SCAN-D4": 3.81, "B2GP-PLYP-D3(BJ)": 3.76, "CCSD(T)": 3.56}, {"member": "e⁻ + ZrCl3(hmds) → ZrCl2(hmds)⁻ + Cl (X = hmds, bis(trimethylsilyl)amido)", "ωB97M-V": 3.88, "PBE0-D3(BJ)": 4.06, "r²SCAN-D4": 4.13, "B2GP-PLYP-D3(BJ)": 4.04}, {"member": "e⁻ + ZrCl3(OMe) → ZrCl2(OMe)⁻ + Cl (X = OMe, methoxo)", "ωB97M-V": 4.03, "PBE0-D3(BJ)": 4.16, "r²SCAN-D4": 4.23, "B2GP-PLYP-D3(BJ)": 4.13, "CCSD(T)": 3.97}, {"member": "e⁻ + ZrCl3(OEt) → ZrCl2(OEt)⁻ + Cl (X = OEt, ethoxo)", "ωB97M-V": 4.04, "PBE0-D3(BJ)": 4.18, "r²SCAN-D4": 4.3, "B2GP-PLYP-D3(BJ)": 4.14, "CCSD(T)": 3.98}, {"member": "e⁻ + ZrCl3(OiPr) → ZrCl2(OiPr)⁻ + Cl (X = OiPr, isopropoxo)", "ωB97M-V": 4.05, "PBE0-D3(BJ)": 4.2, "r²SCAN-D4": 4.31, "B2GP-PLYP-D3(BJ)": 4.17}, {"member": "e⁻ + ZrCl3(OtBu) → ZrCl2(OtBu)⁻ + Cl (X = OtBu, tert-butoxo)", "ωB97M-V": 4.06, "PBE0-D3(BJ)": 4.21, "r²SCAN-D4": 4.32, "B2GP-PLYP-D3(BJ)": 4.18}, {"member": "e⁻ + ZrCl3(OCH2CF3) → ZrCl2(OCH2CF3)⁻ + Cl (X = OCH2CF3, 2,2,2-trifluoroethoxo)", "ωB97M-V": 3.73, "PBE0-D3(BJ)": 3.89, "r²SCAN-D4": 4.03, "B2GP-PLYP-D3(BJ)": 3.85}, {"member": "e⁻ + ZrCl3(OPh) → ZrCl2(OPh)⁻ + Cl (X = OPh, phenoxo)", "ωB97M-V": 3.73, "PBE0-D3(BJ)": 3.9, "r²SCAN-D4": 3.93, "B2GP-PLYP-D3(BJ)": 3.87}, {"member": "e⁻ + ZrCl3(OSiH3) → ZrCl2(OSiH3)⁻ + Cl (X = OSiH3, siloxo)", "ωB97M-V": 3.78, "PBE0-D3(BJ)": 3.93, "r²SCAN-D4": 4.04, "B2GP-PLYP-D3(BJ)": 3.9, "CCSD(T)": 3.73}, {"member": "e⁻ + ZrCl3(OSiMe3) → ZrCl2(OSiMe3)⁻ + Cl (X = OSiMe3, trimethylsiloxo)", "ωB97M-V": 3.93, "PBE0-D3(BJ)": 4.12, "r²SCAN-D4": 4.22, "B2GP-PLYP-D3(BJ)": 4.05}, {"member": "e⁻ + ZrCl3(SMe) → ZrCl2(SMe)⁻ (rearranged) + Cl (X = SMe, methanethiolato)", "note": "ZrCl2(SMe)⁻ has 1 stretched or broken Zr–H bond (3.60 Å). So this value isn't comparable with an intact ion's. The singlet of ZrCl2(SMe)⁻ lies too close to its triplet to be sure of its spin.", "ωB97M-V": 3.65, "PBE0-D3(BJ)": 3.6, "r²SCAN-D4": 3.68, "B2GP-PLYP-D3(BJ)": 3.81, "CCSD(T)": 3.69}, {"member": "e⁻ + ZrCl3(StBu) → ZrCl2(StBu)⁻ (rearranged) + Cl (X = StBu, tert-butanethiolato)", "note": "ZrCl2(StBu)⁻ has 1 stretched or broken Zr–C bond (3.82 Å) and 2 stretched or broken Zr–H bonds (3.22, 4.14 Å). So this value isn't comparable with an intact ion's. The singlet of ZrCl2(StBu)⁻ lies too close to its triplet to be sure of its spin.", "ωB97M-V": 3.57, "PBE0-D3(BJ)": 3.55, "r²SCAN-D4": 3.61, "B2GP-PLYP-D3(BJ)": 3.77}, {"member": "e⁻ + ZrCl3(O2CH) → ZrCl2(O2CH)⁻ + Cl (X = O2CH, formato)", "note": "The methods disagree on the spin of ZrCl2(O2CH)⁻: the triplet is lower in PBE0-D3(BJ) and r²SCAN-D4, by up to 0.06 eV. The relaxed ZrCl2(O2CH)⁻ is taken as the singlet in every method. In ωB97M-V, ZrCl2(O2CH)⁻ is a mixture of spins (⟨S²⟩ is 0.35, against 0.00 for a pure singlet), and no energy is corrected for that.", "ωB97M-V": 3.55, "PBE0-D3(BJ)": 3.64, "r²SCAN-D4": 3.69, "B2GP-PLYP-D3(BJ)": 3.71, "CCSD(T)": 3.58}, {"member": "e⁻ + ZrCl3(OAc) → ZrCl2(OAc)⁻ + Cl (X = OAc, acetato)", "note": "The methods disagree on the spin of ZrCl2(OAc)⁻: the triplet is lower in PBE0-D3(BJ) and r²SCAN-D4, by up to 0.03 eV. The relaxed ZrCl2(OAc)⁻ is taken as the singlet in every method. In ωB97M-V, ZrCl2(OAc)⁻ is a mixture of spins (⟨S²⟩ is 0.23, against 0.00 for a pure singlet), and no energy is corrected for that.", "ωB97M-V": 3.71, "PBE0-D3(BJ)": 3.82, "r²SCAN-D4": 3.87, "B2GP-PLYP-D3(BJ)": 3.86, "CCSD(T)": 3.71}, {"member": "e⁻ + ZrCl3(Me-amd) → ZrCl2(Me-amd)⁻ + Cl (X = Me-amd, N,N'-dimethylacetamidinato)", "note": "The methods disagree on the spin of ZrCl2(Me-amd)⁻: the singlet is lower in B2GP-PLYP-D3(BJ), by up to 0.16 eV. The relaxed ZrCl2(Me-amd)⁻ is taken as the triplet in every method.", "ωB97M-V": 4.37, "PBE0-D3(BJ)": 4.28, "r²SCAN-D4": 4.27, "B2GP-PLYP-D3(BJ)": 4.51}, {"member": "e⁻ + ZrCl3(dmae) → ZrCl2(dmae)⁻ + Cl (X = dmae, 2-dimethylaminoethoxo)", "ωB97M-V": 4.38, "PBE0-D3(BJ)": 4.46, "r²SCAN-D4": 4.46, "B2GP-PLYP-D3(BJ)": 4.47}, {"member": "e⁻ + ZrCl3(dmp) → ZrCl2(dmp)⁻ + Cl (X = dmp, 3-dimethylaminopropyl)", "ωB97M-V": 4.45, "PBE0-D3(BJ)": 4.56, "r²SCAN-D4": 4.56, "B2GP-PLYP-D3(BJ)": 4.54}], "agreement": {"margin": 0.05, "all methods": {"on_each_member's_sign": {"agree": 45, "disagree": 0}, "on_each_pair's_order": {"agree": 824, "disagree": 38, "too_close_to_tell": 128}}, "PBE0-D3(BJ) against ωB97M-V": {"on_each_member's_sign": {"agree": 45, "disagree": 0}, "on_each_pair's_order": {"agree": 865, "disagree": 8, "too_close_to_tell": 117}, "mean_difference": 0.0896, "mean_absolute_difference_as_percent_of_the_mean_size": 2.8, "mean_absolute_difference_in_changes_between_members_as_percent_of_their_mean_size": 14.5}, "r²SCAN-D4 against ωB97M-V": {"on_each_member's_sign": {"agree": 45, "disagree": 0}, "on_each_pair's_order": {"agree": 841, "disagree": 23, "too_close_to_tell": 126}, "mean_difference": 0.162, "mean_absolute_difference_as_percent_of_the_mean_size": 4.5, "mean_absolute_difference_in_changes_between_members_as_percent_of_their_mean_size": 19.1}, "B2GP-PLYP-D3(BJ) against ωB97M-V": {"on_each_member's_sign": {"agree": 45, "disagree": 0}, "on_each_pair's_order": {"agree": 892, "disagree": 0, "too_close_to_tell": 98}, "mean_difference": 0.126, "mean_absolute_difference_as_percent_of_the_mean_size": 3.5, "mean_absolute_difference_in_changes_between_members_as_percent_of_their_mean_size": 10.7}, "CCSD(T) against ωB97M-V": {"on_each_member's_sign": {"agree": 22, "disagree": 0}, "on_each_pair's_order": {"agree": 203, "disagree": 0, "too_close_to_tell": 28}, "mean_difference": -0.0186, "mean_absolute_difference_as_percent_of_the_mean_size": 1.5, "mean_absolute_difference_in_changes_between_members_as_percent_of_their_mean_size": 15.3}}}]}